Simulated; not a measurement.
{"formula": "CuAlBr4", "space_group": "P-42c", "property": "effective masses", "method": {"name": "r²SCAN+rVV10 without spin–orbit coupling or phonons, as the bare bands' conductivity masses, averaged over each edge's carriers at 300 K", "program": "The DFT code and BoltzTraP2 26.3.1"}, "notes": ["A carrier's mass is the harmonic mean over directions.", "The distance to the next band is the least at one k-point, among the states within 0.1 eV of the edge.", "A density-of-states mass gives the effective density of states at 300 K, and can lie under the conductivity mass where a band isn't parabolic.", "The remaining notes are on the crystal's structure and ground state.", "r²SCAN+rVV10 puts Cu's and Ag's filled d levels too high, so such a compound's gap is typically 1 to 2 eV too narrow, and can close."], "caution": "Some of these results are doubtful; see the notes after them.", "structure": {"cell": {"a": 5.62, "c": 10.561}, "sites": [["Cu", "2e", 0, 0, 0], ["Al", "2b", 0.5, 0, 0.25], ["Br", "8n", 0.2478, 0.265, 0.6267]], "relaxed_in": "r²SCAN+rVV10", "starting_structure": "a measured one from the Crystallography Open Database"}, "values": {"electron_mass_mₑ": 0.33, "electron_masses_by_direction_mₑ": {"in the ab plane": 0.34, "along c": 0.32}, "electron_density_of_states_mass_mₑ": 0.32, "effective_density_of_conduction_states_at_300_K_per_cm3": 4.6e+18, "conduction_bottom_at": "Γ", "distance_to_the_next_conduction_band_eV": 1.15, "hole_mass_mₑ": 5.0, "hole_masses_by_direction_mₑ": {"in the ab plane": 6.5, "along c": 3.4}, "hole_density_of_states_mass_mₑ": 3.8, "effective_density_of_valence_states_at_300_K_per_cm3": 1.9e+20, "valence_top_at": "M", "distance_to_the_next_valence_band_eV": 0.02}, "ground_state": {"method": "r²SCAN+rVV10", "program": "dft", "energy_above_hull_meV_per_atom": 0, "magnetic_order": "none"}, "notes_on_the_results": {"notes": ["The remaining notes are on the crystal's structure and ground state.", "An estimate puts this formula's other structure higher. It rests on a stored DFT result in the DFT code's r²SCAN, shifted by a fit to the scale of the DFT code's r²SCAN+rVV10. Only the shift depends on a structure that a learned potential relaxed."], "on_the_method": {"known_error": "We have no test on bands as narrow as its holes', whose masses depend strongly on the functional, and whose real carriers often hop as small polarons, while in our tests the electrons' masses of 12 semiconductors were 8% off HSE06's."}}, "run_times": {"this_property": ["r²SCAN+rVV10 single point with band energies, 2 runs (12 atoms, 36 k-points): 17 s (bands at 30 k-points) and 22 s (bands at 23 k-points) on 4 vCPUs (AMD EPYC).", "r²SCAN+rVV10 single point with band energies, 4 runs (12 atoms, 36 k-points): from 9 s (bands at 74 k-points) to 29 s (bands at 320 k-points) on 16 vCPUs (AMD EPYC), summing to 77 s.", "BoltzTraP2, band interpolation and Boltzmann transport (12 atoms, 8 bands, 218 irreducible k-points): 9 s on 4 vCPUs (AMD EPYC).", "Together these used 24 vCPU-minutes."]}}